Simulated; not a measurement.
{"material": "amorphous Hf₀.₈P₀.₂O₂.₁ on GaN", "family": "amorphous insulators on GaN and silicon carbide", "design": {"channel": "GaN", "host": "Hf", "guest": "P", "share": 0.2, "nitrogen": 0}, "what": "one periodic stack of amorphous Hf₀.₈P₀.₂O₂.₁ and GaN(0001), with two interfaces", "formula": "Ga120Hf24H18N120O72P6", "method": "Quenched from the melt with the learned potential PET-MAD, and partly relaxed in r²SCAN with the channel's inner planes held. The barriers use this stack's line-up, HSE06 edges for the channel, and dielectric-dependent PBE0 edges for the vibrating glass. The channel is two mirrored halves, whose backs are capped with hydrogen and face each other across a gap.", "check_against_measurements": {"summary": "Barriers for holes were compared with 18 photoemission values from three groups, mostly of simple oxides on GaN. A change of insulator within one group's values was 0.63 eV off, against 1.03 eV for predicting no change, but among the metal oxides alone it was hardly better than predicting no change. Barriers for electrons failed the same check (1.6 eV off, no better than no change), and oxynitrides, the interface's own dipole and the other properties are unchecked.", "properties": {"barrier for holes": {"bar": "missed, with an error in a change of 0.63 eV, where 0.5 was allowed and predicting no change gives 1.03", "least_change_taken_as_resolved": "0.65 eV"}}, "failed": {"barrier for electrons": "an error in a change of 1.63 eV, against a bar of 0.50 and 1.60 for predicting no change"}}, "known_limit": "Against 12 measured cases on GaN and SiC, ten of this method's conduction edges were within about 0.8 eV, as often high as low. MgO's was about 3 eV too low, and that of an oxide of Al and Ti 1.5 eV too high. So a change in the barrier for electrons between insulators was no better than predicting none.", "caveats": ["By our own rule, a cell is partly crystallised if its cations' strongest Bragg peak is over half a perfect crystal's. Glassy ones have 0.15 to 0.4 of it, and some lie between.", "The hybrid's gaps of these glasses can miss those of real films by about 2 eV either way. Silica's is 9.9 eV against a measured 8.9 (Afanas'ev and Stesmans, 2000), and MgO's barriers on GaN are 2.3 eV for holes and 0.1 for electrons, against a measured 1.2 and 2.8 (Supardan and colleagues, 2019)."], "against_photoemission": "This very pair wasn't compared. In the check's HfO₂ on GaN, the barrier for holes is 0.31 eV above the median of 2 series of measurements (whose values span 1.3 eV). This design may miss by another amount.", "quench_ps": 13.8, "partly_crystallised": false, "strongest_bragg_peak_of_the_cations": 0.352, "barriers_ev": {"electrons": 2.619, "holes": 1.184}, "r2scan_gap_at_one_k_point_ev": 2.09, "largest_force_left_ev_angstrom": 0.035, "structure_from_learned_potential": {"lattice_angstrom": [[9.567, 5.524, 0.0], [-9.567, 5.524, 0.0], [0.0, 0.0, 43.354]], "sites_fractional": [["Ga", 0.0086, 0.5013, 0.6459], ["Ga", 0.1694, 0.8335, 0.6458], ["Ga", 0.0014, 0.0016, 0.6401], ["Ga", 0.1689, 0.3356, 0.6468], ["Ga", 0.337, 0.6775, 0.6513], ["Ga", 0.3315, 0.1618, 0.6463], ["Ga", 0.5022, 0.5105, 0.6548], ["Ga", 0.6699, 0.8371, 0.6448], ["Ga", 0.5011, 0.005, 0.6473], ["Ga", 0.6688, 0.3351, 0.641], ["Ga", 0.8374, 0.6677, 0.6502], ["Ga", 0.8358, 0.1659, 0.6505], ["N", 0.1729, 0.6694, 0.631], ["N", 0.3332, 0.0011, 0.6307], ["N", 0.1687, 0.1688, 0.6308], ["N", 0.3379, 0.5075, 0.6357], ["N", 0.5026, 0.8391, 0.6321], ["N", 0.4998, 0.3386, 0.6364], ["N", 0.6686, 0.6634, 0.6342], ["N", 0.8372, 0.0048, 0.631], ["N", 0.6717, 0.1695, 0.6328], ["N", 0.8372, 0.5009, 0.6325], ["N", 0.0005, 0.8337, 0.6325], ["N", 0.0002, 0.3294, 0.6327], ["Ga", 0.1689, 0.6671, 0.5871], ["Ga", 0.3333, 0.9997, 0.5867], ["Ga", 0.1676, 0.168, 0.5861], ["Ga", 0.3352, 0.5029, 0.5892], ["Ga", 0.4989, 0.8333, 0.5876], ["Ga", 0.4987, 0.3351, 0.5879], ["Ga", 0.6665, 0.6648, 0.5886], ["Ga", 0.8326, 0.001, 0.5863], ["Ga", 0.6674, 0.1652, 0.5871], ["Ga", 0.8355, 0.5017, 0.5869], ["Ga", 0.9999, 0.8318, 0.5868], ["Ga", 0.9996, 0.332, 0.5877], ["N", 0.0, 0.5, 0.5725], ["N", 0.1667, 0.8333, 0.5725], ["N", 0.0, 0.0, 0.5725], ["N", 0.1667, 0.3333, 0.5725], ["N", 0.3333, 0.6667, 0.5725], ["N", 0.3333, 0.1667, 0.5725], ["N", 0.5, 0.5, 0.5725], ["N", 0.6667, 0.8333, 0.5725], ["N", 0.5, 0.0, 0.5725], ["N", 0.6667, 0.3333, 0.5725], ["N", 0.8333, 0.6667, 0.5725], ["N", 0.8333, 0.1667, 0.5725], ["Ga", 0.0, 0.5, 0.5274], ["Ga", 0.1667, 0.8333, 0.5274], ["Ga", 0.0, 0.0, 0.5274], ["Ga", 0.1667, 0.3333, 0.5274], ["Ga", 0.3333, 0.6667, 0.5274], ["Ga", 0.3333, 0.1667, 0.5274], ["Ga", 0.5, 0.5, 0.5274], ["Ga", 0.6667, 0.8333, 0.5274], ["Ga", 0.5, 0.0, 0.5274], ["Ga", 0.6667, 0.3333, 0.5274], ["Ga", 0.8333, 0.6667, 0.5274], ["Ga", 0.8333, 0.1667, 0.5274], ["N", 0.1667, 0.6667, 0.5126], ["N", 0.3333, 1.0, 0.5126], ["N", 0.1667, 0.1667, 0.5126], ["N", 0.3333, 0.5, 0.5126], ["N", 0.5, 0.8333, 0.5126], ["N", 0.5, 0.3333, 0.5126], ["N", 0.6667, 0.6667, 0.5126], ["N", 0.8333, 1.0, 0.5126], ["N", 0.6667, 0.1667, 0.5126], ["N", 0.8333, 0.5, 0.5126], ["N", 0.0, 0.8333, 0.5126], ["N", 1.0, 0.3333, 0.5126], ["Ga", 0.1667, 0.6667, 0.4675], ["Ga", 0.3333, 1.0, 0.4675], ["Ga", 0.1667, 0.1667, 0.4675], ["Ga", 0.3333, 0.5, 0.4675], ["Ga", 0.5, 0.8333, 0.4675], ["Ga", 0.5, 0.3333, 0.4675], ["Ga", 0.6667, 0.6667, 0.4675], ["Ga", 0.8333, 1.0, 0.4675], ["Ga", 0.6667, 0.1667, 0.4675], ["Ga", 0.8333, 0.5, 0.4675], ["Ga", 0.0, 0.8333, 0.4675], ["Ga", 1.0, 0.3333, 0.4675], ["N", 0.0, 0.5, 0.4527], ["N", 0.1667, 0.8333, 0.4527], ["N", 0.0, 0.0, 0.4527], ["N", 0.1667, 0.3333, 0.4527], ["N", 0.3333, 0.6667, 0.4527], ["N", 0.3333, 0.1667, 0.4527], ["N", 0.5, 0.5, 0.4527], ["N", 0.6667, 0.8333, 0.4527], ["N", 0.5, 0.0, 0.4527], ["N", 0.6667, 0.3333, 0.4527], ["N", 0.8333, 0.6667, 0.4527], ["N", 0.8333, 0.1667, 0.4527], ["Ga", 0.0, 0.5, 0.4075], ["Ga", 0.1667, 0.8333, 0.4075], ["Ga", 0.0, 0.0, 0.4075], ["Ga", 0.1667, 0.3333, 0.4075], ["Ga", 0.3333, 0.6667, 0.4075], ["Ga", 0.3333, 0.1667, 0.4075], ["Ga", 0.5, 0.5, 0.4075], ["Ga", 0.6667, 0.8333, 0.4075], ["Ga", 0.5, 0.0, 0.4075], ["Ga", 0.6667, 0.3333, 0.4075], ["Ga", 0.8333, 0.6667, 0.4075], ["Ga", 0.8333, 0.1667, 0.4075], ["N", 0.1667, 0.6667, 0.3928], ["N", 0.3333, 1.0, 0.3928], ["N", 0.1667, 0.1667, 0.3928], ["N", 0.3333, 0.5, 0.3928], ["N", 0.5, 0.8333, 0.3928], ["N", 0.5, 0.3333, 0.3928], ["N", 0.6667, 0.6667, 0.3928], ["N", 0.8333, 1.0, 0.3928], ["N", 0.6667, 0.1667, 0.3928], ["N", 0.8333, 0.5, 0.3928], ["N", 0.0, 0.8333, 0.3928], ["N", 1.0, 0.3333, 0.3928], ["H", 0.3333, 1.0, 0.3693], ["H", 0.1667, 0.1667, 0.3693], ["H", 0.3333, 0.5, 0.3693], ["H", 0.5, 0.8333, 0.3693], ["H", 0.6667, 0.6667, 0.3693], ["H", 0.6667, 0.1667, 0.3693], ["H", 0.8333, 0.5, 0.3693], ["H", 0.0, 0.8333, 0.3693], ["H", 1.0, 0.3333, 0.3693], ["Ga", 0.9927, 0.4988, 0.0017], ["Ga", 0.1608, 0.8275, 0.9994], ["Ga", 0.0071, 0.0045, 0.9988], ["Ga", 0.1678, 0.3317, 0.0014], ["Ga", 0.3217, 0.656, 0.9998], ["Ga", 0.3318, 0.1668, 0.9979], ["Ga", 0.4967, 0.5033, 0.0006], ["Ga", 0.6685, 0.8385, 0.0022], ["Ga", 0.5007, 0.0004, 0.9992], ["Ga", 0.6631, 0.3347, 0.0012], ["Ga", 0.8309, 0.6687, 0.0031], ["Ga", 0.8373, 0.1699, 0.9976], ["N", 0.1601, 0.6634, 0.0155], ["N", 0.3319, 0.9974, 0.0125], ["N", 0.1699, 0.1647, 0.0161], ["N", 0.3304, 0.4989, 0.0165], ["N", 0.4926, 0.8291, 0.0133], ["N", 0.4975, 0.3343, 0.0142], ["N", 0.6658, 0.6706, 0.0156], ["N", 0.8404, 0.0065, 0.0146], ["N", 0.6668, 0.1678, 0.0135], ["N", 0.8284, 0.4989, 0.016], ["N", 0.9986, 0.834, 0.0151], ["N", 0.9997, 0.3362, 0.0143], ["Ga", 0.1662, 0.6665, 0.0602], ["Ga", 0.3331, 1.0, 0.0588], ["Ga", 0.1673, 0.1659, 0.0601], ["Ga", 0.3328, 0.4998, 0.0605], ["Ga", 0.4982, 0.8324, 0.0594], ["Ga", 0.4988, 0.3331, 0.0596], ["Ga", 0.6661, 0.667, 0.0605], ["Ga", 0.8359, 0.002, 0.0596], ["Ga", 0.6673, 0.1667, 0.0594], ["Ga", 0.8329, 0.4997, 0.0608], ["Ga", 0.0006, 0.8345, 0.0599], ["Ga", 0.0001, 0.3334, 0.0596], ["N", 0.0, 0.5, 0.0747], ["N", 0.1667, 0.8333, 0.0747], ["N", 0.0, 0.0, 0.0747], ["N", 0.1667, 0.3333, 0.0747], ["N", 0.3333, 0.6667, 0.0747], ["N", 0.3333, 0.1667, 0.0747], ["N", 0.5, 0.5, 0.0747], ["N", 0.6667, 0.8333, 0.0747], ["N", 0.5, 0.0, 0.0747], ["N", 0.6667, 0.3333, 0.0747], ["N", 0.8333, 0.6667, 0.0747], ["N", 0.8333, 0.1667, 0.0747], ["Ga", 0.0, 0.5, 0.1198], ["Ga", 0.1667, 0.8333, 0.1198], ["Ga", 0.0, 0.0, 0.1198], ["Ga", 0.1667, 0.3333, 0.1198], ["Ga", 0.3333, 0.6667, 0.1198], ["Ga", 0.3333, 0.1667, 0.1198], ["Ga", 0.5, 0.5, 0.1198], ["Ga", 0.6667, 0.8333, 0.1198], ["Ga", 0.5, 0.0, 0.1198], ["Ga", 0.6667, 0.3333, 0.1198], ["Ga", 0.8333, 0.6667, 0.1198], ["Ga", 0.8333, 0.1667, 0.1198], ["N", 0.1667, 0.6667, 0.1346], ["N", 0.3333, 1.0, 0.1346], ["N", 0.1667, 0.1667, 0.1346], ["N", 0.3333, 0.5, 0.1346], ["N", 0.5, 0.8333, 0.1346], ["N", 0.5, 0.3333, 0.1346], ["N", 0.6667, 0.6667, 0.1346], ["N", 0.8333, 1.0, 0.1346], ["N", 0.6667, 0.1667, 0.1346], ["N", 0.8333, 0.5, 0.1346], ["N", 0.0, 0.8333, 0.1346], ["N", 1.0, 0.3333, 0.1346], ["Ga", 0.1667, 0.6667, 0.1797], ["Ga", 0.3333, 1.0, 0.1797], ["Ga", 0.1667, 0.1667, 0.1797], ["Ga", 0.3333, 0.5, 0.1797], ["Ga", 0.5, 0.8333, 0.1797], ["Ga", 0.5, 0.3333, 0.1797], ["Ga", 0.6667, 0.6667, 0.1797], ["Ga", 0.8333, 1.0, 0.1797], ["Ga", 0.6667, 0.1667, 0.1797], ["Ga", 0.8333, 0.5, 0.1797], ["Ga", 0.0, 0.8333, 0.1797], ["Ga", 1.0, 0.3333, 0.1797], ["N", 0.0, 0.5, 0.1945], ["N", 0.1667, 0.8333, 0.1945], ["N", 0.0, 0.0, 0.1945], ["N", 0.1667, 0.3333, 0.1945], ["N", 0.3333, 0.6667, 0.1945], ["N", 0.3333, 0.1667, 0.1945], ["N", 0.5, 0.5, 0.1945], ["N", 0.6667, 0.8333, 0.1945], ["N", 0.5, 0.0, 0.1945], ["N", 0.6667, 0.3333, 0.1945], ["N", 0.8333, 0.6667, 0.1945], ["N", 0.8333, 0.1667, 0.1945], ["Ga", 0.0, 0.5, 0.2396], ["Ga", 0.1667, 0.8333, 0.2396], ["Ga", 0.0, 0.0, 0.2396], ["Ga", 0.1667, 0.3333, 0.2396], ["Ga", 0.3333, 0.6667, 0.2396], ["Ga", 0.3333, 0.1667, 0.2396], ["Ga", 0.5, 0.5, 0.2396], ["Ga", 0.6667, 0.8333, 0.2396], ["Ga", 0.5, 0.0, 0.2396], ["Ga", 0.6667, 0.3333, 0.2396], ["Ga", 0.8333, 0.6667, 0.2396], ["Ga", 0.8333, 0.1667, 0.2396], ["N", 0.1667, 0.6667, 0.2544], ["N", 0.3333, 1.0, 0.2544], ["N", 0.1667, 0.1667, 0.2544], ["N", 0.3333, 0.5, 0.2544], ["N", 0.5, 0.8333, 0.2544], ["N", 0.5, 0.3333, 0.2544], ["N", 0.6667, 0.6667, 0.2544], ["N", 0.8333, 1.0, 0.2544], ["N", 0.6667, 0.1667, 0.2544], ["N", 0.8333, 0.5, 0.2544], ["N", 0.0, 0.8333, 0.2544], ["N", 1.0, 0.3333, 0.2544], ["H", 0.3333, 1.0, 0.2779], ["H", 0.1667, 0.1667, 0.2779], ["H", 0.3333, 0.5, 0.2779], ["H", 0.5, 0.8333, 0.2779], ["H", 0.6667, 0.6667, 0.2779], ["H", 0.6667, 0.1667, 0.2779], ["H", 0.8333, 0.5, 0.2779], ["H", 0.0, 0.8333, 0.2779], ["H", 1.0, 0.3333, 0.2779], ["O", 0.2831, 0.2548, 0.7345], ["O", 0.6713, 0.3731, 0.9561], ["O", 0.2157, 0.3829, 0.7841], ["Hf", 0.8497, 0.1761, 0.812], ["P", 0.6046, 0.9314, 0.9395], ["O", 0.048, 0.0634, 0.7102], ["O", 0.7777, 0.0972, 0.7665], ["O", 0.553, 0.4791, 0.8431], ["O", 0.4918, 0.5363, 0.9605], ["O", 0.8787, 0.6564, 0.6901], ["O", 0.8196, 0.5464, 0.8433], ["O", 0.7658, 0.8053, 0.8494], ["O", 0.4058, 0.0242, 0.8906], ["Hf", 0.7229, 0.6355, 0.8721], ["O", 0.2499, 0.1583, 0.8103], ["O", 0.356, 0.1683, 0.9552], ["O", 0.6928, 0.9999, 0.9108], ["O", 0.1613, 0.7708, 0.7439], ["Hf", 0.9696, 0.5008, 0.8246], ["Hf", 0.3496, 0.8902, 0.7141], ["O", 0.1919, 0.3081, 0.6879], ["P", 0.1957, 0.188, 0.7051], ["O", 0.4536, 0.6058, 0.7582], ["O", 0.8266, 0.1404, 0.6917], ["O", 0.4914, 0.3849, 0.7873], ["Hf", 0.8682, 0.2211, 0.9129], ["O", 0.1291, 0.7793, 0.9582], ["O", 0.8784, 0.8152, 0.901], ["Hf", 0.8963, 0.9731, 0.8724], ["O", 0.0161, 0.3472, 0.8412], ["O", 0.2549, 0.9228, 0.8368], ["Hf", 0.5982, 0.0735, 0.8604], ["Hf", 0.0158, 0.6296, 0.7125], ["Hf", 0.2816, 0.8013, 0.8684], ["O", 0.164, 0.0294, 0.9], ["O", 0.2496, 0.293, 0.8563], ["O", 0.6817, 0.2209, 0.8991], ["O", 0.3262, 0.554, 0.8292], ["O", 0.8064, 0.0921, 0.8586], ["O", 0.1241, 0.605, 0.8548], ["O", 0.3974, 0.8318, 0.7913], ["O", 0.778, 0.3062, 0.8273], ["O", 0.9334, 0.502, 0.9549], ["O", 0.167, 0.5208, 0.7495], ["Hf", 0.3085, 0.6273, 0.7867], ["O", 0.6972, 0.8516, 0.6853], ["O", 0.5044, 0.5396, 0.6991], ["O", 0.2692, 0.4052, 0.9079], ["Hf", 0.0479, 0.8656, 0.9268], ["O", 0.9766, 0.3639, 0.7856], ["Hf", 0.2218, 0.8615, 0.7858], ["P", 0.0909, 0.0488, 0.81], ["O", 0.1692, 0.2918, 0.9617], ["O", 0.0519, 0.0013, 0.9576], ["O", 0.3755, 0.0089, 0.7571], ["O", 0.4752, 0.0392, 0.6868], ["O", 0.2534, 0.5965, 0.96], ["O", 0.001, 0.1453, 0.9045], ["O", 0.4745, 0.796, 0.9328], ["O", 0.6406, 0.4388, 0.7353], ["O", 0.0321, 0.2513, 0.7423], ["Hf", 0.4997, 0.1801, 0.9221], ["O", 0.6491, 0.2507, 0.7654], ["O", 0.0261, 0.4215, 0.9054], ["O", 0.0732, 0.9266, 0.7905], ["O", 0.7892, 0.4916, 0.7841], ["O", 0.4032, 0.2558, 0.8987], ["O", 0.5228, 0.8956, 0.7366], ["Hf", 0.3582, 0.3912, 0.82], ["O", 0.5477, 0.0278, 0.9543], ["O", 0.1328, 0.6512, 0.7978], ["O", 0.7942, 0.5288, 0.9097], ["Hf", 0.4599, 0.4344, 0.7429], ["O", 0.819, 0.6461, 0.9598], ["P", 0.0927, 0.3736, 0.7634], ["Hf", 0.423, 0.5889, 0.9251], ["O", 0.9907, 0.1008, 0.8024], ["O", 0.0644, 0.0084, 0.8454], ["Hf", 0.3006, 0.1154, 0.8611], ["Hf", 0.8615, 0.0553, 0.7273], ["P", 0.7382, 0.4029, 0.7538], ["O", 0.0559, 0.5159, 0.686], ["O", 0.4799, 0.8722, 0.8608], ["Hf", 0.6429, 0.3846, 0.82], ["O", 0.7458, 0.8578, 0.7413], ["O", 0.8657, 0.4422, 0.7343], ["O", 0.5733, 0.6234, 0.8975], ["O", 0.8512, 0.2088, 0.9565], ["Hf", 0.5656, 0.0308, 0.7714], ["Hf", 0.1773, 0.4489, 0.8703], ["Hf", 0.2054, 0.2123, 0.9263], ["O", 0.6967, 0.9078, 0.9622], ["Hf", 0.5683, 0.7514, 0.7186], ["O", 0.5028, 0.1958, 0.8419], ["Hf", 0.1305, 0.612, 0.9292], ["P", 0.8006, 0.5123, 0.9438], ["O", 0.6329, 0.0511, 0.8149], ["O", 0.2801, 0.1335, 0.6874], ["O", 0.1356, 0.7664, 0.9021], ["O", 0.3833, 0.7353, 0.6926], ["O", 0.2826, 0.6358, 0.8972], ["O", 0.1738, 0.8138, 0.6873]]}, "structure_after_r2scan": {"lattice_angstrom": [[9.567, 5.524, 0.0], [-9.567, 5.524, 0.0], [0.0, 0.0, 43.354]], "sites_fractional": [["Ga", 0.0076, 0.5015, 0.6456], ["Ga", 0.1682, 0.8332, 0.6461], ["Ga", 0.0029, 0.0049, 0.6453], ["Ga", 0.1694, 0.337, 0.646], ["Ga", 0.3369, 0.6763, 0.6506], ["Ga", 0.3316, 0.1628, 0.6449], ["Ga", 0.5013, 0.5093, 0.6543], ["Ga", 0.6711, 0.8404, 0.6459], ["Ga", 0.4997, 0.0041, 0.6475], ["Ga", 0.6691, 0.3361, 0.6411], ["Ga", 0.8368, 0.6684, 0.6501], ["Ga", 0.8343, 0.1672, 0.6502], ["N", 0.1726, 0.6696, 0.631], ["N", 0.3325, 0.0003, 0.6306], ["N", 0.1674, 0.169, 0.6307], ["N", 0.3384, 0.5077, 0.6349], ["N", 0.5033, 0.8395, 0.6323], ["N", 0.5003, 0.3393, 0.6355], ["N", 0.6682, 0.6661, 0.6346], ["N", 0.8392, 0.0061, 0.6318], ["N", 0.6696, 0.1693, 0.6327], ["N", 0.837, 0.5022, 0.6323], ["N", 0.0004, 0.8367, 0.6333], ["N", 1.0, 0.3302, 0.6324], ["Ga", 0.1689, 0.6674, 0.5871], ["Ga", 0.3331, 0.9992, 0.5867], ["Ga", 0.1659, 0.1667, 0.5864], ["Ga", 0.3352, 0.5027, 0.5889], ["Ga", 0.4994, 0.8335, 0.5878], ["Ga", 0.4988, 0.3354, 0.5878], ["Ga", 0.6665, 0.6657, 0.5889], ["Ga", 0.8342, 0.0011, 0.5872], ["Ga", 0.6672, 0.1651, 0.5872], ["Ga", 0.8355, 0.5021, 0.587], ["Ga", 1.0, 0.8336, 0.5877], ["Ga", 0.9995, 0.332, 0.5877], ["N", 0.0, 0.5, 0.5725], ["N", 0.1667, 0.8333, 0.5725], ["N", 0.0, 0.0, 0.5725], ["N", 0.1667, 0.3333, 0.5725], ["N", 0.3333, 0.6667, 0.5725], ["N", 0.3333, 0.1667, 0.5725], ["N", 0.5, 0.5, 0.5725], ["N", 0.6667, 0.8333, 0.5725], ["N", 0.5, 0.0, 0.5725], ["N", 0.6667, 0.3333, 0.5725], ["N", 0.8333, 0.6667, 0.5725], ["N", 0.8333, 0.1667, 0.5725], ["Ga", 0.0, 0.5, 0.5274], ["Ga", 0.1667, 0.8333, 0.5274], ["Ga", 0.0, 0.0, 0.5274], ["Ga", 0.1667, 0.3333, 0.5274], ["Ga", 0.3333, 0.6667, 0.5274], ["Ga", 0.3333, 0.1667, 0.5274], ["Ga", 0.5, 0.5, 0.5274], ["Ga", 0.6667, 0.8333, 0.5274], ["Ga", 0.5, 0.0, 0.5274], ["Ga", 0.6667, 0.3333, 0.5274], ["Ga", 0.8333, 0.6667, 0.5274], ["Ga", 0.8333, 0.1667, 0.5274], ["N", 0.1667, 0.6667, 0.5126], ["N", 0.3333, 1.0, 0.5126], ["N", 0.1667, 0.1667, 0.5126], ["N", 0.3333, 0.5, 0.5126], ["N", 0.5, 0.8333, 0.5126], ["N", 0.5, 0.3333, 0.5126], ["N", 0.6667, 0.6667, 0.5126], ["N", 0.8333, 1.0, 0.5126], ["N", 0.6667, 0.1667, 0.5126], ["N", 0.8333, 0.5, 0.5126], ["N", 0.0, 0.8333, 0.5126], ["N", 1.0, 0.3333, 0.5126], ["Ga", 0.1667, 0.6667, 0.4675], ["Ga", 0.3333, 1.0, 0.4675], ["Ga", 0.1667, 0.1667, 0.4675], ["Ga", 0.3333, 0.5, 0.4675], ["Ga", 0.5, 0.8333, 0.4675], ["Ga", 0.5, 0.3333, 0.4675], ["Ga", 0.6667, 0.6667, 0.4675], ["Ga", 0.8333, 1.0, 0.4675], ["Ga", 0.6667, 0.1667, 0.4675], ["Ga", 0.8333, 0.5, 0.4675], ["Ga", 0.0, 0.8333, 0.4675], ["Ga", 1.0, 0.3333, 0.4675], ["N", 0.0, 0.5, 0.4527], ["N", 0.1667, 0.8333, 0.4527], ["N", 0.0, 0.0, 0.4527], ["N", 0.1667, 0.3333, 0.4527], ["N", 0.3333, 0.6667, 0.4527], ["N", 0.3333, 0.1667, 0.4527], ["N", 0.5, 0.5, 0.4527], ["N", 0.6667, 0.8333, 0.4527], ["N", 0.5, 0.0, 0.4527], ["N", 0.6667, 0.3333, 0.4527], ["N", 0.8333, 0.6667, 0.4527], ["N", 0.8333, 0.1667, 0.4527], ["Ga", 0.0, 0.5, 0.4075], ["Ga", 0.1667, 0.8333, 0.4075], ["Ga", 0.0, 0.0, 0.4075], ["Ga", 0.1667, 0.3333, 0.4075], ["Ga", 0.3333, 0.6667, 0.4075], ["Ga", 0.3333, 0.1667, 0.4075], ["Ga", 0.5, 0.5, 0.4075], ["Ga", 0.6667, 0.8333, 0.4075], ["Ga", 0.5, 0.0, 0.4075], ["Ga", 0.6667, 0.3333, 0.4075], ["Ga", 0.8333, 0.6667, 0.4075], ["Ga", 0.8333, 0.1667, 0.4075], ["N", 0.1667, 0.6667, 0.3928], ["N", 0.3333, 1.0, 0.3928], ["N", 0.1667, 0.1667, 0.3928], ["N", 0.3333, 0.5, 0.3928], ["N", 0.5, 0.8333, 0.3928], ["N", 0.5, 0.3333, 0.3928], ["N", 0.6667, 0.6667, 0.3928], ["N", 0.8333, 1.0, 0.3928], ["N", 0.6667, 0.1667, 0.3928], ["N", 0.8333, 0.5, 0.3928], ["N", 0.0, 0.8333, 0.3928], ["N", 1.0, 0.3333, 0.3928], ["H", 0.3333, 1.0, 0.3693], ["H", 0.1667, 0.1667, 0.3693], ["H", 0.3333, 0.5, 0.3693], ["H", 0.5, 0.8333, 0.3693], ["H", 0.6667, 0.6667, 0.3693], ["H", 0.6667, 0.1667, 0.3693], ["H", 0.8333, 0.5, 0.3693], ["H", 0.0, 0.8333, 0.3693], ["H", 1.0, 0.3333, 0.3693], ["Ga", 0.9928, 0.4969, 0.0014], ["Ga", 0.1604, 0.8246, 0.999], ["Ga", 0.0067, 0.0019, 0.9982], ["Ga", 0.1664, 0.3285, 0.0005], ["Ga", 0.3205, 0.6527, 0.9996], ["Ga", 0.3316, 0.1638, 0.9977], ["Ga", 0.4955, 0.4998, 0.0002], ["Ga", 0.6681, 0.8362, 0.0022], ["Ga", 0.5, 0.9969, 0.999], ["Ga", 0.6625, 0.3323, 0.0011], ["Ga", 0.8305, 0.6662, 0.0025], ["Ga", 0.8361, 0.1677, 0.9973], ["N", 0.1599, 0.6611, 0.0156], ["N", 0.3317, 0.9946, 0.0125], ["N", 0.1696, 0.1619, 0.0158], ["N", 0.3293, 0.4954, 0.0162], ["N", 0.4923, 0.8265, 0.0134], ["N", 0.4971, 0.3316, 0.0142], ["N", 0.6651, 0.6679, 0.0152], ["N", 0.8398, 0.0045, 0.0143], ["N", 0.6657, 0.1653, 0.0134], ["N", 0.8282, 0.497, 0.0158], ["N", 0.9982, 0.8314, 0.0148], ["N", 0.9988, 0.3337, 0.0141], ["Ga", 0.166, 0.6663, 0.0601], ["Ga", 0.3329, 0.9996, 0.0587], ["Ga", 0.1673, 0.1657, 0.0598], ["Ga", 0.3325, 0.4992, 0.0602], ["Ga", 0.498, 0.8321, 0.0594], ["Ga", 0.4986, 0.3327, 0.0594], ["Ga", 0.6661, 0.6666, 0.0602], ["Ga", 0.8361, 0.002, 0.0593], ["Ga", 0.6671, 0.1664, 0.0592], ["Ga", 0.8329, 0.4995, 0.0607], ["Ga", 0.0004, 0.8342, 0.0597], ["Ga", 0.0002, 0.3332, 0.0594], ["N", 0.0, 0.5, 0.0747], ["N", 0.1667, 0.8333, 0.0747], ["N", 0.0, 0.0, 0.0747], ["N", 0.1667, 0.3333, 0.0747], ["N", 0.3333, 0.6667, 0.0747], ["N", 0.3333, 0.1667, 0.0747], ["N", 0.5, 0.5, 0.0747], ["N", 0.6667, 0.8333, 0.0747], ["N", 0.5, 0.0, 0.0747], ["N", 0.6667, 0.3333, 0.0747], ["N", 0.8333, 0.6667, 0.0747], ["N", 0.8333, 0.1667, 0.0747], ["Ga", 0.0, 0.5, 0.1198], ["Ga", 0.1667, 0.8333, 0.1198], ["Ga", 0.0, 0.0, 0.1198], ["Ga", 0.1667, 0.3333, 0.1198], ["Ga", 0.3333, 0.6667, 0.1198], ["Ga", 0.3333, 0.1667, 0.1198], ["Ga", 0.5, 0.5, 0.1198], ["Ga", 0.6667, 0.8333, 0.1198], ["Ga", 0.5, 0.0, 0.1198], ["Ga", 0.6667, 0.3333, 0.1198], ["Ga", 0.8333, 0.6667, 0.1198], ["Ga", 0.8333, 0.1667, 0.1198], ["N", 0.1667, 0.6667, 0.1346], ["N", 0.3333, 1.0, 0.1346], ["N", 0.1667, 0.1667, 0.1346], ["N", 0.3333, 0.5, 0.1346], ["N", 0.5, 0.8333, 0.1346], ["N", 0.5, 0.3333, 0.1346], ["N", 0.6667, 0.6667, 0.1346], ["N", 0.8333, 1.0, 0.1346], ["N", 0.6667, 0.1667, 0.1346], ["N", 0.8333, 0.5, 0.1346], ["N", 0.0, 0.8333, 0.1346], ["N", 1.0, 0.3333, 0.1346], ["Ga", 0.1667, 0.6667, 0.1797], ["Ga", 0.3333, 1.0, 0.1797], ["Ga", 0.1667, 0.1667, 0.1797], ["Ga", 0.3333, 0.5, 0.1797], ["Ga", 0.5, 0.8333, 0.1797], ["Ga", 0.5, 0.3333, 0.1797], ["Ga", 0.6667, 0.6667, 0.1797], ["Ga", 0.8333, 1.0, 0.1797], ["Ga", 0.6667, 0.1667, 0.1797], ["Ga", 0.8333, 0.5, 0.1797], ["Ga", 0.0, 0.8333, 0.1797], ["Ga", 1.0, 0.3333, 0.1797], ["N", 0.0, 0.5, 0.1945], ["N", 0.1667, 0.8333, 0.1945], ["N", 0.0, 0.0, 0.1945], ["N", 0.1667, 0.3333, 0.1945], ["N", 0.3333, 0.6667, 0.1945], ["N", 0.3333, 0.1667, 0.1945], ["N", 0.5, 0.5, 0.1945], ["N", 0.6667, 0.8333, 0.1945], ["N", 0.5, 0.0, 0.1945], ["N", 0.6667, 0.3333, 0.1945], ["N", 0.8333, 0.6667, 0.1945], ["N", 0.8333, 0.1667, 0.1945], ["Ga", 0.0, 0.5, 0.2396], ["Ga", 0.1667, 0.8333, 0.2396], ["Ga", 0.0, 0.0, 0.2396], ["Ga", 0.1667, 0.3333, 0.2396], ["Ga", 0.3333, 0.6667, 0.2396], ["Ga", 0.3333, 0.1667, 0.2396], ["Ga", 0.5, 0.5, 0.2396], ["Ga", 0.6667, 0.8333, 0.2396], ["Ga", 0.5, 0.0, 0.2396], ["Ga", 0.6667, 0.3333, 0.2396], ["Ga", 0.8333, 0.6667, 0.2396], ["Ga", 0.8333, 0.1667, 0.2396], ["N", 0.1667, 0.6667, 0.2544], ["N", 0.3333, 1.0, 0.2544], ["N", 0.1667, 0.1667, 0.2544], ["N", 0.3333, 0.5, 0.2544], ["N", 0.5, 0.8333, 0.2544], ["N", 0.5, 0.3333, 0.2544], ["N", 0.6667, 0.6667, 0.2544], ["N", 0.8333, 1.0, 0.2544], ["N", 0.6667, 0.1667, 0.2544], ["N", 0.8333, 0.5, 0.2544], ["N", 0.0, 0.8333, 0.2544], ["N", 1.0, 0.3333, 0.2544], ["H", 0.3333, 1.0, 0.2779], ["H", 0.1667, 0.1667, 0.2779], ["H", 0.3333, 0.5, 0.2779], ["H", 0.5, 0.8333, 0.2779], ["H", 0.6667, 0.6667, 0.2779], ["H", 0.6667, 0.1667, 0.2779], ["H", 0.8333, 0.5, 0.2779], ["H", 0.0, 0.8333, 0.2779], ["H", 1.0, 0.3333, 0.2779], ["O", 0.264, 0.2353, 0.7336], ["O", 0.6696, 0.3679, 0.9562], ["O", 0.2101, 0.3659, 0.7823], ["Hf", 0.8409, 0.1606, 0.811], ["P", 0.5995, 0.92, 0.9393], ["O", 0.037, 0.0594, 0.7], ["O", 0.7675, 0.084, 0.7649], ["O", 0.5471, 0.4658, 0.8421], ["O", 0.486, 0.5222, 0.9598], ["O", 0.8693, 0.6532, 0.6903], ["O", 0.8127, 0.531, 0.8425], ["O", 0.7595, 0.7913, 0.8482], ["O", 0.3983, 0.0102, 0.8901], ["Hf", 0.7182, 0.6222, 0.8709], ["O", 0.2421, 0.1449, 0.8103], ["O", 0.3525, 0.1602, 0.9551], ["O", 0.6874, 0.9884, 0.9106], ["O", 0.1537, 0.7561, 0.7438], ["Hf", 0.9632, 0.4864, 0.8244], ["Hf", 0.343, 0.8774, 0.7139], ["O", 0.197, 0.314, 0.6872], ["P", 0.1911, 0.1852, 0.7022], ["O", 0.4461, 0.5931, 0.7571], ["O", 0.8187, 0.1447, 0.6913], ["O", 0.4794, 0.3697, 0.7861], ["Hf", 0.8613, 0.2105, 0.9125], ["O", 0.1286, 0.7732, 0.9581], ["O", 0.8723, 0.8028, 0.8999], ["Hf", 0.8864, 0.9582, 0.8717], ["O", 0.0069, 0.3321, 0.8412], ["O", 0.247, 0.9072, 0.8364], ["Hf", 0.59, 0.0583, 0.8599], ["Hf", 0.0044, 0.6219, 0.7125], ["Hf", 0.2744, 0.7873, 0.8681], ["O", 0.1577, 0.0169, 0.9], ["O", 0.2423, 0.2811, 0.856], ["O", 0.6738, 0.2083, 0.8984], ["O", 0.3154, 0.5383, 0.8279], ["O", 0.7967, 0.077, 0.8578], ["O", 0.1177, 0.5904, 0.8545], ["O", 0.388, 0.8155, 0.7902], ["O", 0.7714, 0.2934, 0.8253], ["O", 0.9315, 0.4951, 0.9549], ["O", 0.1569, 0.5008, 0.7479], ["Hf", 0.2974, 0.6117, 0.7856], ["O", 0.6971, 0.8623, 0.6868], ["O", 0.5011, 0.533, 0.6983], ["O", 0.2638, 0.3928, 0.9079], ["Hf", 0.0406, 0.8525, 0.9264], ["O", 0.9711, 0.3465, 0.7848], ["Hf", 0.2139, 0.8479, 0.7854], ["P", 0.0834, 0.0353, 0.8101], ["O", 0.1567, 0.2782, 0.9612], ["O", 0.0453, 0.9901, 0.957], ["O", 0.3673, 0.995, 0.7569], ["O", 0.4686, 0.0284, 0.6873], ["O", 0.2493, 0.5872, 0.9603], ["O", 0.9938, 0.1345, 0.9037], ["O", 0.4706, 0.7838, 0.9323], ["O", 0.6237, 0.42, 0.7338], ["O", 0.0228, 0.2297, 0.7415], ["Hf", 0.4927, 0.1675, 0.9214], ["O", 0.6397, 0.2384, 0.7648], ["O", 0.0202, 0.4097, 0.9054], ["O", 0.0655, 0.9139, 0.7902], ["O", 0.7743, 0.4807, 0.7826], ["O", 0.3969, 0.2422, 0.8979], ["O", 0.5176, 0.8832, 0.7362], ["Hf", 0.3509, 0.3785, 0.8199], ["O", 0.5414, 0.0152, 0.9541], ["O", 0.1239, 0.6357, 0.7971], ["O", 0.7937, 0.5194, 0.9095], ["Hf", 0.4447, 0.4174, 0.7427], ["O", 0.8191, 0.6411, 0.9591], ["P", 0.0849, 0.3544, 0.7623], ["Hf", 0.4192, 0.5766, 0.9243], ["O", 0.9828, 0.0867, 0.8024], ["O", 0.0571, 0.9947, 0.8453], ["Hf", 0.2936, 0.1013, 0.8608], ["Hf", 0.8454, 0.0413, 0.7246], ["P", 0.7247, 0.3901, 0.7528], ["O", 0.0455, 0.5109, 0.6859], ["O", 0.4727, 0.8575, 0.8602], ["Hf", 0.635, 0.3698, 0.8188], ["O", 0.7423, 0.844, 0.7412], ["O", 0.853, 0.4318, 0.7333], ["O", 0.5679, 0.6063, 0.8968], ["O", 0.8434, 0.2, 0.956], ["Hf", 0.5576, 0.0175, 0.7709], ["Hf", 0.1686, 0.4335, 0.87], ["Hf", 0.1963, 0.1996, 0.926], ["O", 0.6924, 0.8964, 0.9617], ["Hf", 0.5645, 0.7397, 0.7191], ["O", 0.4946, 0.1812, 0.8411], ["Hf", 0.1275, 0.6013, 0.929], ["P", 0.7992, 0.5052, 0.9437], ["O", 0.6247, 0.0371, 0.8142], ["O", 0.2828, 0.1362, 0.6859], ["O", 0.1281, 0.7528, 0.9019], ["O", 0.3782, 0.7254, 0.692], ["O", 0.277, 0.6227, 0.897], ["O", 0.1669, 0.8079, 0.6875]]}, "definitions": "The barrier for holes is the channel's valence edge less the insulator's, and that for electrons is the insulator's conduction edge less the channel's. By our own rule, the glass's valence edge passes over one filled level for every 20 anions, which in oxides usually puts it 0.2 to 0.7 eV under the highest, and with nitrogen can put it further. Its conduction edge passes over up to as many empty levels that are spread over fewer than ten atoms.", "run_times": ["r²SCAN and HSE06 on the channel's crystal (4 atoms): 11 s on 16 vCPUs (Intel Xeon).", "melt, quench and vibrations of the glass with PET-MAD, 6 runs (93 atoms): 1,009 to 1,897 s each on 4 vCPUs (AMD EPYC, Intel Xeon).", "r²SCAN relaxation of the glass in the DFT code, 6 runs (93 atoms): 113 to 845 s each on 16 vCPUs (AMD EPYC).", "levels of the glass in the DFT code, once with HSE06 and twice with dielectric-dependent PBE0, 6 runs (93 atoms): 370 to 1,429 s each on 16 vCPUs (AMD EPYC, Intel Xeon).", "melt and quench of the insulator on the channel with PET-MAD, 10 runs (270 atoms): 694 to 1,457 s each on 16 vCPUs (AMD EPYC, Intel Xeon).", "r²SCAN relaxation of the stack in the DFT code, 10 runs (360 atoms): 513 to 949 s each on 16 vCPUs (Intel Xeon)."]}